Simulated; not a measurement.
{"series": "Loss of OH from MCl3(OH) as a radical, in the gas", "what_changes": "the central atom, M", "about": "These values are gathered from the members' own records, and the series may have further members that aren't given here. A pair of members is compared in the methods that have both. The methods disagree on it if two put it in opposite orders, each by more than any stated margin, and it's otherwise too close to tell if one is within that margin. Signs are counted likewise. A percentage is null where the mean size is within the margin. Agreement between methods doesn't show that they're right.", "quantities": [{"quantity": "the reaction's enthalpy at 298 K, in kJ/mol", "methods_and_checks": [{"for": ["TiCl3(OH)", "HfCl3(OH)", "VCl3(OH)"], "about": "Single points, in Gaussian bases, on PBE0-D3(BJ) structures, with shared vibrational and spin–orbit terms. CCSD(T) is in a triple-zeta basis, with MP2's correction to quadruple zeta. A member may never have been made. The check that follows covers only the members that are marked as within it. On 30 measured transition metals' bond enthalpies (nearly all to F, Cl or methyl, and none of them to Zr or Hf), ωB97M-V is off by a mean of 18 kJ/mol (4.8%), and passes the marks that were set beforehand."}, {"for": ["SiCl3(OH)", "GeCl3(OH)", "SnCl3(OH)"], "about": "Single points, in Gaussian bases, on PBE0-D3(BJ) structures, with shared vibrational and spin–orbit terms. CCSD(T) is in a triple-zeta basis, with MP2's correction to quadruple zeta. A member may never have been made. The check that follows covers only the members that are marked as within it. On 36 measured main-group bond enthalpies (nearly all to H, halogens or alkyls, and none of them to Ga or In), ωB97M-V is off by a mean of 10 kJ/mol (3.1%), and passes the marks that were set beforehand."}], "members": [{"member": "TiCl3(OH)", "ωB97M-V": 406.2, "PBE0-D3(BJ)": 412.4, "r²SCAN-D4": 444.2, "ωB97M(2)": 430.3, "CCSD(T)": 430.4}, {"member": "HfCl3(OH)", "ωB97M-V": 554.0, "PBE0-D3(BJ)": 539.9, "r²SCAN-D4": 544.2, "ωB97M(2)": 555.9, "CCSD(T)": 561.6}, {"member": "VCl3(OH)", "note": "The DFT code warned of VCl3 in CCSD(T) (reference not lowest), so that method's value is less sure.", "ωB97M-V": 332.7, "PBE0-D3(BJ)": 340.0, "r²SCAN-D4": 379.2, "ωB97M(2)": 370.0, "CCSD(T)": 357.6}, {"member": "SiCl3(OH)", "ωB97M-V": 542.3, "PBE0-D3(BJ)": 514.9, "r²SCAN-D4": 514.5, "ωB97M(2)": 543.9, "CCSD(T)": 541.7}, {"member": "GeCl3(OH)", "ωB97M-V": 402.5, "PBE0-D3(BJ)": 389.9, "r²SCAN-D4": 388.0, "ωB97M(2)": 416.6, "CCSD(T)": 415.7}, {"member": "SnCl3(OH)", "ωB97M-V": 353.8, "PBE0-D3(BJ)": 338.8, "r²SCAN-D4": 338.6, "ωB97M(2)": 364.2, "CCSD(T)": 359.9}], "agreement": {"margin": 4.0, "all methods": {"on_each_member's_sign": {"agree": 6, "disagree": 0}, "on_each_pair's_order": {"agree": 13, "disagree": 1, "too_close_to_tell": 1}}, "PBE0-D3(BJ) against ωB97M-V": {"on_each_member's_sign": {"agree": 6, "disagree": 0}, "on_each_pair's_order": {"agree": 13, "disagree": 0, "too_close_to_tell": 2}, "mean_difference": -9.27, "mean_absolute_difference_as_percent_of_the_mean_size": 3.2, "mean_absolute_difference_in_changes_between_members_as_percent_of_their_mean_size": 14.2}, "r²SCAN-D4 against ωB97M-V": {"on_each_member's_sign": {"agree": 6, "disagree": 0}, "on_each_pair's_order": {"agree": 13, "disagree": 1, "too_close_to_tell": 1}, "mean_difference": 2.87, "mean_absolute_difference_as_percent_of_the_mean_size": 5.9, "mean_absolute_difference_in_changes_between_members_as_percent_of_their_mean_size": 32.0}, "ωB97M(2) against ωB97M-V": {"on_each_member's_sign": {"agree": 6, "disagree": 0}, "on_each_pair's_order": {"agree": 13, "disagree": 1, "too_close_to_tell": 1}, "mean_difference": 14.9, "mean_absolute_difference_as_percent_of_the_mean_size": 3.4, "mean_absolute_difference_in_changes_between_members_as_percent_of_their_mean_size": 14.8}, "CCSD(T) against ωB97M-V": {"on_each_member's_sign": {"agree": 6, "disagree": 0}, "on_each_pair's_order": {"agree": 13, "disagree": 0, "too_close_to_tell": 2}, "mean_difference": 12.6, "mean_absolute_difference_as_percent_of_the_mean_size": 3.0, "mean_absolute_difference_in_changes_between_members_as_percent_of_their_mean_size": 11.2}}}, {"quantity": "the length of the bond that breaks, in Å", "methods_and_checks": ["Relaxed in PBE0-D3(BJ), in the DFT code. On 33 measured gas-phase bond lengths, PBE0-D3(BJ) is off by a mean of 0.009 Å (0.5%), and passes the marks that were set beforehand."], "members": [{"member": "TiCl3(OH)", "PBE0-D3(BJ)": 1.748}, {"member": "HfCl3(OH)", "PBE0-D3(BJ)": 1.87}, {"member": "VCl3(OH)", "PBE0-D3(BJ)": 1.732}, {"member": "SiCl3(OH)", "PBE0-D3(BJ)": 1.616}, {"member": "GeCl3(OH)", "PBE0-D3(BJ)": 1.742}, {"member": "SnCl3(OH)", "PBE0-D3(BJ)": 1.935}]}]}